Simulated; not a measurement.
{"formula": "BaFe4P12", "space_group": "Im-3", "property": "Bader charges", "method": {"name": "r²SCAN, with Bader's analysis of the density", "program": "our DFT code", "known_error": "In our tests on over 100 crystals, our DFT code's and VASP's mean charges of an element differed by 0.01 e in the median, and by about 0.3 e at most, in perchlorates, where our DFT code's match a calculation with all the electrons."}, "notes": ["Sites are numbered by element in the order of the structure's list, and are given only where an element's atoms differ by 0.05 e or more.", "A range is over the atoms of one site, which the magnetic order or its distortion makes unlike.", "A Bader charge is not an oxidation state: in a salt it's usually smaller, and in an alloy it also counts how the atoms share the space.", "Our own script averages the atoms' charges, and gives any maximum of the density on a bond between two like atoms of a non-metal or metalloid to those atoms.", "Electrons between the atoms, as in an electride, count as an atom's unless the density has a maximum there.", "The remaining notes are on the crystal's structure and ground state.", "r²SCAN puts the magnetic metals Cr, Fe and Co too low in energy beside many of their compounds, so one that has been made can seem unstable, most of all where that element is among its competing phases.", "r²SCAN can give a metal moments that are too large, or that the real one lacks, and can choose the wrong order."], "caution": "The crystal's structure or ground state is in some doubt; see the notes after the results.", "structure": {"cell": {"a": 7.883}, "sites": [["Ba", "2a", 0, 0, 0], ["Fe", "8c", 0.25, 0.25, 0.25], ["P", "24g", 0, 0.1502, 0.356]], "relaxed_in": "r²SCAN", "starting_structure": "a guess, made by putting other elements into another crystal's structure, and relaxing or resizing it with learned potentials"}, "values": {"mean_charges_e": {"Ba": 1.22, "Fe": 0.38, "P": -0.23}, "charges_of_unlike_sites_e": {"Fe": {"from": 0.33, "to": 0.43}}, "mean_basin_volumes_Å3": {"Ba": 19.4, "Fe": 10.3, "P": 15.4}}, "ground_state": {"method": "r²SCAN", "program": "our DFT code", "energy_above_hull_meV_per_atom": 83, "magnetic_order": "ferromagnetic"}, "notes_on_the_results": {"notes": ["The remaining notes are on the crystal's structure and ground state.", "In its magnetic order, a distortion strains the crystal by up to 0.3% and shifts atoms by up to 0.02 Å, which is averaged out in the structure that is given."]}, "run_times": {"this_property": ["Our DFT code, r²SCAN single point with Bader charges (17 atoms, 448 k-points, spin-polarised): 2.5 min on 16 vCPUs (AMD EPYC)."]}}